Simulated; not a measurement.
{"formula": "KSbBr6", "space_group": "P4_2/m", "property": "band gap", "method": {"name": "HSE06, without phonons or spin–orbit coupling, but for the values that name the coupling", "program": "dft", "known_error": "In our tests on 31 oxides and halides of Zn, Cd, Ga, In, Ge, Sn or Sb, HSE06's gap was nearly always narrower than the measured one, by 0.55 eV on average."}, "notes": ["The change that spin–orbit coupling makes to the gap is from HSE06 made self-consistent with it."], "structure": {"cell": {"a": 6.947, "c": 11.487}, "sites": [["K", "2e", 0, 0, 0.25], ["Sb", "2c", 0, 0.5, 0], ["Br", "4j", 0.1992, 0.1835, 0], ["Br", "8k", 0.2321, 0.6283, 0.157]], "relaxed_in": "r²SCAN+rVV10", "starting_structure": "a calculated one, made by putting other elements into a structure from the Materials Project or the Crystallography Open Database and relaxing it with the learned potential PET-OMat"}, "values": {"band_gap_eV": 2.05, "gap_type": "indirect", "valence_top_at": "M", "conduction_bottom_at": "Γ", "least_direct_gap_eV": 2.09, "least_direct_gap_at": "Γ", "band_gap_with_spin_orbit_eV": 2.02, "gap_type_with_spin_orbit": "direct, or nearly so", "least_direct_gap_with_spin_orbit_eV": 2.02}, "ground_state": {"method": "r²SCAN+rVV10", "program": "dft", "energy_above_hull_meV_per_atom": 10, "band_gap_eV": 1.33, "band_gap_with_spin_orbit_eV": 1.32, "magnetic_order": "none"}, "notes_on_the_results": {"notes": ["The remaining notes are on the crystal's structure and ground state.", "The crystal lies 10 meV per atom above another structure of this formula, one from Alexandria in space group C2/c."]}, "run_times": {"this_property": ["HSE06 single point with band energies (16 atoms, 32 k-points, bands at 1 k-point): 18 s on 32 vCPUs (Intel Xeon).", "HSE06 single point (16 atoms, 8 k-points): 14 s on 16 vCPUs (Intel Xeon).", "HSE06+SOC single point (16 atoms, 8 k-points): 26 s on 16 vCPUs (AMD EPYC).", "Together these used 20 vCPU-minutes."]}}